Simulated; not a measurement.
{"series": "Responses to fields and strains: Fluorite oxides with 6 Ge on cation sites, in a cell of 32 formula units, stress-free", "what_changes": "the host", "about": "These values are gathered from the members' own records, and the series may have further members that aren't given here. A pair of members is compared in the methods that have both. The methods disagree on it if two put it in opposite orders, each by more than any stated margin, and it's otherwise too close to tell if one is within that margin. Signs are counted likewise. A percentage is null where the mean size is within the margin. Agreement between methods doesn't show that they're right.", "quantities": [{"quantity": "the tetragonal phase's mean static permittivity", "methods_and_checks": ["DFT, for one domain at 0 K, from structures that the learned potential PET-MAD proposed. Each functional has its own relaxations. Against measurements, the static permittivity of stress-free cells in r²SCAN+rVV10 had errors of −31 to +145% (8 values) in HfO2 and its alloys and −11 to +27% (6 values) in ZrO2 and its alloys."], "members": [{"member": "Hf0.5Zr0.5O2", "note": "In every method the tetragonal cell has distorted with the cell's own period, and only 42 to 58% of the Hf and Zr that could have eight bonds keep them. That can halve its permittivity.", "r²SCAN+rVV10": 28.4, "r²SCAN": 27.7, "PBEsol": 29.5, "LDA": 32.7, "HSE06": 26.2}, {"member": "HfO2", "note": "In every method the tetragonal cell has distorted with the cell's own period, and only 27 to 54% of the Hf and Zr that could have eight bonds keep them. That can halve its permittivity.", "r²SCAN+rVV10": 26.6, "r²SCAN": 26.1, "PBEsol": 27.9, "LDA": 27.8, "HSE06": 23.0}, {"member": "ZrO2", "note": "In r²SCAN and HSE06 the tetragonal cell has distorted with the cell's own period, and only 50 to 69% of the Hf and Zr that could have eight bonds keep them. That can halve its permittivity. The other methods are in a less distorted form. The tetragonal phase's atoms moved further after its cell was relaxed, which leaves a stress of 0.8 GPa in r²SCAN.", "r²SCAN+rVV10": 30.8, "r²SCAN": 31.6, "PBEsol": 33.6, "LDA": 31.7, "HSE06": 27.7}], "agreement": {"margin": 0.3, "all methods": {"on_each_member's_sign": {"agree": 3, "disagree": 0}, "on_each_pair's_order": {"agree": 2, "disagree": 1}}, "r²SCAN against r²SCAN+rVV10": {"on_each_member's_sign": {"agree": 3, "disagree": 0}, "on_each_pair's_order": {"agree": 3, "disagree": 0}, "mean_difference": -0.133, "mean_absolute_difference_as_percent_of_the_mean_size": 2.3, "mean_absolute_difference_in_changes_between_members_as_percent_of_their_mean_size": 35.7}, "PBEsol against r²SCAN+rVV10": {"on_each_member's_sign": {"agree": 3, "disagree": 0}, "on_each_pair's_order": {"agree": 3, "disagree": 0}, "mean_difference": 1.73, "mean_absolute_difference_as_percent_of_the_mean_size": 6.1, "mean_absolute_difference_in_changes_between_members_as_percent_of_their_mean_size": 40.5}, "LDA against r²SCAN+rVV10": {"on_each_member's_sign": {"agree": 3, "disagree": 0}, "on_each_pair's_order": {"agree": 2, "disagree": 1}, "mean_difference": 2.13, "mean_absolute_difference_as_percent_of_the_mean_size": 7.5, "mean_absolute_difference_in_changes_between_members_as_percent_of_their_mean_size": 81.0}, "HSE06 against r²SCAN+rVV10": {"on_each_member's_sign": {"agree": 3, "disagree": 0}, "on_each_pair's_order": {"agree": 3, "disagree": 0}, "mean_difference": -2.97, "mean_absolute_difference_as_percent_of_the_mean_size": 10.4, "mean_absolute_difference_in_changes_between_members_as_percent_of_their_mean_size": 33.3}}}, {"quantity": "the monoclinic phase's mean static permittivity", "methods_and_checks": ["DFT, for one domain at 0 K, from structures that the learned potential PET-MAD proposed. Each functional has its own relaxations. Against measurements, the static permittivity of stress-free cells in r²SCAN+rVV10 had errors of −31 to +145% (8 values) in HfO2 and its alloys and −11 to +27% (6 values) in ZrO2 and its alloys."], "members": [{"member": "Hf0.5Zr0.5O2", "note": "In r²SCAN+rVV10, r²SCAN and HSE06 the monoclinic cell lies 26 to 27% of the way from the pure phase to the polar phase, so its permittivity can be far from an undistorted one's.", "r²SCAN+rVV10": 18.7, "r²SCAN": 18.6, "PBEsol": 19.2, "LDA": 18.5, "HSE06": 17.9}, {"member": "HfO2", "note": "In r²SCAN+rVV10, r²SCAN and HSE06 the monoclinic cell lies 25% of the way from the pure phase to the polar phase, so its permittivity can be far from an undistorted one's.", "r²SCAN+rVV10": 18.0, "r²SCAN": 18.0, "PBEsol": 18.6, "LDA": 18.0, "HSE06": 17.2}, {"member": "ZrO2", "note": "In r²SCAN+rVV10, r²SCAN, PBEsol and HSE06 the monoclinic cell lies 25 to 36% of the way from the pure phase to the polar phase or the tetragonal phase, so its permittivity can be far from an undistorted one's.", "r²SCAN+rVV10": 20.1, "r²SCAN": 19.7, "PBEsol": 20.7, "LDA": 20.4, "HSE06": 18.9}], "agreement": {"margin": 0.2, "all methods": {"on_each_member's_sign": {"agree": 3, "disagree": 0}, "on_each_pair's_order": {"agree": 3, "disagree": 0}}, "r²SCAN against r²SCAN+rVV10": {"on_each_member's_sign": {"agree": 3, "disagree": 0}, "on_each_pair's_order": {"agree": 3, "disagree": 0}, "mean_difference": -0.167, "mean_absolute_difference_as_percent_of_the_mean_size": 0.9, "mean_absolute_difference_in_changes_between_members_as_percent_of_their_mean_size": 19.0}, "PBEsol against r²SCAN+rVV10": {"on_each_member's_sign": {"agree": 3, "disagree": 0}, "on_each_pair's_order": {"agree": 3, "disagree": 0}, "mean_difference": 0.567, "mean_absolute_difference_as_percent_of_the_mean_size": 3.0, "mean_absolute_difference_in_changes_between_members_as_percent_of_their_mean_size": 4.8}, "LDA against r²SCAN+rVV10": {"on_each_member's_sign": {"agree": 3, "disagree": 0}, "on_each_pair's_order": {"agree": 3, "disagree": 0}, "mean_difference": 0.0333, "mean_absolute_difference_as_percent_of_the_mean_size": 0.9, "mean_absolute_difference_in_changes_between_members_as_percent_of_their_mean_size": 23.8}, "HSE06 against r²SCAN+rVV10": {"on_each_member's_sign": {"agree": 3, "disagree": 0}, "on_each_pair's_order": {"agree": 3, "disagree": 0}, "mean_difference": -0.933, "mean_absolute_difference_as_percent_of_the_mean_size": 4.9, "mean_absolute_difference_in_changes_between_members_as_percent_of_their_mean_size": 19.0}}}]}